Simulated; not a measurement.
{"formula": "K2AgAs3Se6", "space_group": "P2_1/c", "property": "point defect", "of": {"defect": "N on Se's site", "site": ["Se", "4e", 0.2158, 0.0943, 0.9196]}, "method": {"name": "HSE06 supercell at one k-point, with the atoms held where r²SCAN+rVV10 left them after a search in PBEsol, and corrected for its size", "program": "VASP 6.6.1, with our DFT code for the band gap and the permittivities, and pydefect 0.10.1 for the correction"}, "notes": ["Charges from +1 to −1 were calculated, in a supercell of 96 atoms whose images lie 14.7 Å apart. There, at one mean-value k-point, away from Γ, VASP relaxed twelve defect structures with PBEsol, and then, with r²SCAN+rVV10, the best at each charge that the defect held. A relaxation stops, often at its first step in the second functional, once it is predicted to gain under 4 meV more in the first or 8 meV in the second, and that gain is counted. One that runs out of steps may have up to 50 meV left. The size correction (after Kumagai and Oba) uses a static permittivity of 8.9 to 11.8 by axis. Of three sites it is on the one that is lowest at a charge of −1, by 0.74 and 0.96 eV in PBEsol. Its other charges were started only there, and on another site its levels may differ. Of the six sites that Se has, only three were calculated.", "Only the nearest neighbours are listed, so longer bonds may be left out.", "The remaining notes are on the crystal's structure and ground state.", "r²SCAN+rVV10 puts Cu's and Ag's filled d levels too high, so such a compound's gap is typically 0.6 to 1.1 eV too narrow, and can close."], "values": {"host_band_gap_eV": 2.14, "stable_charges": [0, -1], "transition_levels": [{"charges": "0/-1", "above_valence_band_eV": 0.55, "below_conduction_band_eV": 1.58}]}, "structure": {"cell": {"a": 12.598, "b": 7.504, "c": 17.93, "beta": 127.96}, "sites": [["K", "4e", 0.0846, 0.1175, 0.2399], ["K", "4e", 0.2813, 0.6331, 0.6133], ["Ag", "4e", 0.0266, 0.0097, 0.4269], ["As", "4e", 0.2816, 0.0919, 0.6575], ["As", "4e", 0.3341, 0.558, 0.3699], ["As", "4e", 0.3863, 0.169, 0.5066], ["Se", "4e", 0.0889, 0.2234, 0.056], ["Se", "4e", 0.1527, 0.6924, 0.229], ["Se", "4e", 0.2158, 0.0943, 0.9196], ["Se", "4e", 0.2522, 0.5844, 0.959], ["Se", "4e", 0.3839, 0.2098, 0.8142], ["Se", "4e", 0.4582, 0.2426, 0.6644]], "relaxed_in": "r²SCAN+rVV10", "starting_structure": "a measured one from the Crystallography Open Database"}, "ground_state": {"method": "r²SCAN+rVV10", "program": "our DFT code", "energy_above_hull_meV_per_atom": 0, "magnetic_order": "none"}, "notes_on_the_results": {"notes": ["VASP then ran HSE06 on three of the defect's structures and on the perfect cell, with the atoms held. Those are the states that were stable in r²SCAN or might become so, and the hybrid hasn't tested any other charge. The valence-band top is the perfect cell's highest level, moved by r²SCAN's step from its k-point to the true top, and the gap of 2.1 eV is HSE06's by our DFT code.", "As the Fermi level rises through the gap, the defect's charge goes from 0 to −1. (0/−1) lies 0.55 eV above the valence-band top and 1.58 eV below the conduction-band bottom. No positive state was found to be stable in the gap (though the crossing (+1/0) lies only 0.11 eV inside the valence band).", "Counting from the valence-band top, the study from r²SCAN+rVV10's energies, in the same gap, has (0/−1) at 0.62 eV.", "At a charge of −1, it has 2 As at 1.82 to 1.85 Å and 1 K at 2.87 Å, where Se had 2 As at 2.44 to 2.47 Å and 2 K at 3.35 to 3.42 Å (of which 1 K is now 3.72 Å away), and lies 0.6 Å off the site. At a charge of 0, with one unpaired electron, it has 2 As at 1.81 to 1.85 Å and 1 K at 2.92 Å, where Se had 2 As at 2.44 to 2.47 Å and 2 K at 3.35 to 3.42 Å (of which 1 K is now 3.80 Å away), and lies 0.7 Å off the site."], "on_the_method": {"known_error": "Only two deep acceptors' levels were checked, which were 0.06 and 0.13 eV deeper than measured."}}, "run_times": {"this_property": ["Our DFT code, r²SCAN single point, 2 runs (48 atoms): 25 s (12 k-points) and 40 s (32 k-points) on 16 vCPUs (Intel Xeon).", "Our DFT code, r²SCAN single point with band energies, 4 runs (48 atoms): from 31 s (18 k-points, bands at 4 k-points) to 2.2 min (12 k-points, bands at 55 k-points) on 16 vCPUs, summing to 5.6 min.", "Our DFT code, HSE06 single point with band energies (48 atoms, 4 k-points, bands at 3 k-points): 1.8 h on 32 vCPUs (Intel Xeon).", "Our DFT code, r²SCAN DFPT Γ-point phonons, permittivity and Born charges with their ground state (48 atoms, 12 k-points, further k-points of its own for the field's response): 22 min on 16 vCPUs (Intel Xeon).", "pydefect, finite-size charge corrections, 22 runs: 2 to 6 s each on 4 vCPUs (AMD EPYC), summing to 70 s.", "Its runs, timed or not, include those on the perfect crystal, and the semilocal search for the defect's structures."]}}